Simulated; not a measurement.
{"property": "capture of carriers at a defect's level", "host": "rutile SnO₂", "formula": "SnO2", "space_group": "P4_2/mnm", "defect": "Ca on a site of Sn", "symbol": "Ca_Sn", "level": "(0/-1)", "series": ["Capture at the levels of Ca_Sn in rutile SnO₂", "Capture at the (0/-1) level of Ca_Sn in rutile SnO₂, alone and with a neighbouring defect", "Capture at the (0/-1) level of defects on a site of Sn in rutile SnO₂", "Capture at the (0/-1) level of Ca on a cation's site, in several hosts"], "method": "Every value is calculated by DFT, and not measured, in our plane-wave PAW DFT code. Each is under its method's name: the screened hybrid HSE06; DD-r²SCAN, which is r²SCAN with a share of 1/ε∞ = 0.243 of unscreened exact exchange; the middle-range hybrid HISS; or plain r²SCAN, whose gap is too narrow. The cell has 120 sites, on r²SCAN's lattice, with one mean-value k-point and smooth cutoffs centred on 510 eV (HSE06 and HISS) and 540 eV (DD-r²SCAN and r²SCAN). Each charge's start came from a search of many sites, shapes and spins in r²SCAN and HSE06, on an earlier build. HSE06 relaxed those starts. To find two states that a downhill path joins, one charge's structure is then given the other charge and relaxed. Each method relaxed both states at those spins, and followed each along the line through the minima, with closed shells kept unpolarised. Lower electronic states were searched for at both minima's structures, and not at the other points. The points take a looser SCF tolerance than the default, which moved a test's energy by under 0.2 meV. Where the carrier leaves its orbital on the defect, the difference of the two curves is extended as a straight line. Levels have Kumagai and Oba's correction (Phys. Rev. B 89, 195205), and count from that method's own band edges. The ions beyond the cell are added, as a second vibration that a point charge displaces, to the relaxation energies, Huang–Rhys factors, light, barriers and cross-sections. Cross-sections follow Alkauskas, Yan and Van de Walle (Phys. Rev. B 90, 075202), on each method's anharmonic curves. All take HSE06's electron–phonon coupling with the bands within 26 meV of the edge, uncorrected for the cell's charge, and a point charge's Sommerfeld factor at HSE06's harmonic mean mass. That analysis is by our own code. There is no spin–orbit coupling, dispersion term, vibrational entropy or narrowing of the gap by vibrations.", "lab_check": {"result": "This kind missed most of the marks that were set before it was compared with measurements. Only its levels passed. The figures are HSE06's, mostly for Si, Ge and GaN, and no gate oxide or silicon nitride was checked.", "levels": "Passed in HSE06 and DD-r²SCAN, and missed in the other two. 55 of 57 were found, and missed by 0.13 eV on average (10% of the gap), and by up to 0.67. DD-r²SCAN's missed by 0.13, HISS's by 0.18 and r²SCAN's by 0.28. Differences within a host missed by 0.14 eV, which is 90% of their mean size, though those over 0.2 eV had the right sign in 93% of pairs. The only three in oxides (Ga₂O₃ and ZnO) were all about 0.4 eV too shallow (34 to 71% of their depth). HSE06's gaps of GaN and AlN are 8% too narrow, and the other hybrids' 5 to 16% too wide. Oxides' gaps may be further off.", "relaxation_energies": "Missed. 20 were too large by 0.17 eV on average (53% of the measured mean), as an offset and not a factor, and the other hybrids' were larger still. In GaN about 0.07 eV of that comes from how the measured ones are defined. Changes within a host were good to 28%, and those over 0.1 eV had the right sign in 96% of pairs. Ten phonon energies were 37% too low, largely as they leave out the ions beyond the cell.", "light": "Missed. All 16 energies were too low, by 0.45 eV on average (17%; DD-r²SCAN's missed by 12% and HISS's by 11%) and by up to 1.3 in ZnO, though changes over 0.2 eV within a host all had the right sign. Ten widths in GaN were within 11% on average, but their order was unreliable.", "cross_sections": "Missed badly. 30 of 44 got a value. The 16 that release under three times their relaxation energy were off by a median factor of 10, and by up to 10⁵. The other 14 were off by a median factor of about 6,000, and by up to 10¹⁰ or more, nearly all too low, as were all 7 at attractive centres.", "barriers": "Missed. The cross-sections' own had a value for only 11, which missed by 0.02 eV on average, or as much as their size. Of the 16 classical barriers on the curves, 8 were under 0.1 eV, and the rest were 0.12 to 2.3 eV. So a high barrier or a small cross-section here doesn't show that the real capture is slow."}, "known_error": "A random sample, of 69 levels of 25 defects, was repeated in HSE06 in a cell about twice as large, at one k-point. In gaps over 2 eV the levels moved by 0.3% of the gap on average, the relaxation energies by 1.5% of their mean and the barriers by 5% of theirs. In narrower gaps those were 1.3%, 7% and 27%, the last mostly in a few cases. Cross-sections typically moved under twofold, but at worst by over 10⁵ (in Ge). By the later, fuller set of those repeats, about one in nine distances between the minima, and one in seven Huang–Rhys factors, moved by 10% or more. Searching 26 crossings in all coordinates changed their barriers by about 20% of their mean, and lowered 5 by over 0.1 eV. In a small cell, VASP's HSE06 repeated 172 sums of the two relaxation energies to 0.3% of their mean in the wider gaps, and to 0.5% in the narrower. In one more it ended in another electronic state, and was 55% higher. A barrier that rests on an extended curve is rough. Searching 61 defects again, with three times the random moves, found a lower state at 7 of their 183 stable charges (4%).", "definitions": "Q is the mass-weighted distance along the straight line from the higher charge's minimum (x = 0) to the lower's (x = 1). A charge's relaxation energy is its energy at the other's structure above its own minimum. Its phonon energy is from the cell's curvature along Q about that minimum, and its Huang–Rhys factor counts the phonons in its relaxation. A barrier on the curves is the least classical energy at which the two states meet, with the carrier at its band's edge. Tunnelling or a crossing off the line can make a real activation energy far lower, and a repulsive centre's field adds to it. Marcus's is (released − λ)²/4λ, for the mean relaxation energy λ, where the two are within twofold. A capture is inverted if it releases more than the final charge's relaxation energy. Light's energies are vertical ones, between the level and that band's edge. They're given where they lie in the gap and both charges keep the carrier on the defect, and don't show that it glows. A width is at half height, for a Gaussian. It takes one vibration along the line for all those in the cell, and so is narrower than they would give wherever soft and stiff ones both take part. A cross-section is for direct capture by many phonons alone, into one final structure, and is the coefficient over √(3kT/m), with the density-of-states mass. It leaves out capture through excited or hydrogen-like states, other vibrations, Auger capture and light, so a real one can be far larger. The carrier is taken to be in its band, though many oxides trap holes by themselves. A host's atom between the sites, with an empty site beside it, has sometimes just swung aside by about 1 Å, with its bonds whole. A small v is a vacancy.", "notes_with_values_in_HSE06_unless_they_name_another_method": ["Some of these results are doubtful; see the notes after them."], "band_gap_eV": {"HSE06": 2.86, "DD-r²SCAN": 3.99, "HISS": 4.05, "r²SCAN": 1.78}, "level_above_valence_band_eV": {"HSE06": 0.89, "DD-r²SCAN": 1.56, "HISS": 1.56, "r²SCAN": 0.06}, "distance_between_the_minima_u½Å": {"HSE06": 3.12, "DD-r²SCAN": 3.19, "HISS": 3.27, "r²SCAN": 0.89}, "longest_move_of_an_atom_Å": {"HSE06": 0.16, "DD-r²SCAN": 0.17, "HISS": 0.18, "r²SCAN": 0.03}, "part_of_each_relaxation_energy_from_ions_beyond_the_cell_eV": 0.28, "states": [{"charge": 0, "net_spin_μB": 2, "structure_in_HSE06": "One Ca lies on a 6-fold site of Sn, with 6 O at 2.17 to 2.38 Å.", "relaxation_is_a_rough_one_from_an_extended_curve_in": "HSE06", "relaxation_energy_eV": {"HSE06": 1.02, "DD-r²SCAN": 1.22, "HISS": 1.36, "r²SCAN": 0.33}, "phonon_energy_meV": {"HSE06": 27, "DD-r²SCAN": 28, "HISS": 28, "r²SCAN": 24}, "Huang_Rhys_factor": {"HSE06": 31.0, "DD-r²SCAN": 37.0, "HISS": 42.0, "r²SCAN": 5.8}}, {"charge": -1, "net_spin_μB": 1, "structure_in_HSE06": "One Ca lies on a 6-fold site of Sn, with 6 O at 2.19 to 2.37 Å.", "relaxation_energy_eV": {"HSE06": 1.24, "DD-r²SCAN": 1.37, "HISS": 1.44, "r²SCAN": 0.35}, "phonon_energy_meV": {"HSE06": 31, "DD-r²SCAN": 32, "HISS": 32, "r²SCAN": 27}, "Huang_Rhys_factor": {"HSE06": 34.0, "DD-r²SCAN": 38.0, "HISS": 40.0, "r²SCAN": 6.2}}], "electron_capture": {"reaction": "Ca_Sn(0) + e⁻ → Ca_Sn(-1)", "centre": "neutral", "energy_released_eV": {"HSE06": 1.97, "DD-r²SCAN": 2.43, "HISS": 2.49, "r²SCAN": 1.71}, "barrier_rests_on_an_extended_curve_in": "HSE06, DD-r²SCAN and HISS", "barrier_on_the_curves_eV": {"HSE06": 0.09}, "Marcus's_barrier_eV": {"HSE06": 0.16, "DD-r²SCAN": 0.25, "HISS": 0.21, "r²SCAN": 1.37}, "emitted_light_eV": {"HSE06": 0.73, "DD-r²SCAN": 1.06, "HISS": 1.05, "r²SCAN": 1.36}, "its_width_at_0_K_eV": {"DD-r²SCAN": 0.54, "HISS": 0.55, "r²SCAN": 0.37}, "absorbed_light_that_frees_the_carrier_eV": {"DD-r²SCAN": 3.65, "HISS": 3.85}, "no_cross_section": "No usable electron–phonon coupling was obtained."}, "hole_capture": {"reaction": "Ca_Sn(-1) + h⁺ → Ca_Sn(0)", "centre": "attractive", "energy_released_eV": {"HSE06": 0.89, "DD-r²SCAN": 1.56, "HISS": 1.56, "r²SCAN": 0.06}, "barrier_rests_on_an_extended_curve_in": "HSE06, DD-r²SCAN and HISS", "barrier_on_the_curves_eV": {"HSE06": 0.01, "DD-r²SCAN": 0.02, "HISS": 0.01, "r²SCAN": 0.06}, "Marcus's_barrier_eV": {"HSE06": 0.01, "DD-r²SCAN": 0.01, "HISS": 0.0, "r²SCAN": 0.06}, "emitted_light_eV": {"DD-r²SCAN": 0.34, "HISS": 0.2}, "absorbed_light_that_frees_the_carrier_eV": {"HSE06": 2.13, "DD-r²SCAN": 2.93, "HISS": 3.0, "r²SCAN": 0.41}, "no_cross_section": "No usable electron–phonon coupling was obtained."}, "agreement_between_methods": {"the_level_lies": {"in the gap's lower half": "HSE06, DD-r²SCAN, HISS and r²SCAN"}, "the_lower_barrier_on_the_curves_is": {"the hole's": "HSE06, DD-r²SCAN, HISS and r²SCAN"}, "the_electron's_capture_is": {"inverted": "HSE06, DD-r²SCAN, HISS and r²SCAN"}, "the_hole's_capture_is": {"not inverted": "HSE06 and r²SCAN", "inverted": "DD-r²SCAN and HISS"}, "range_of_λ_among_the_hybrids_as_percent_of_its_mean": 21}, "atoms_in_HSE06": {"orbital_that_takes_the_carrier": "By Löwdin's projections at x = 0.5 and one k-point, which can make like atoms differ, it has 76% on O5 (mostly p), and 2% on the half of the atoms that is furthest from the defect.", "bonds_and_near_distances_that_change_most_Å_from_0_to_-1": ["Sn2–O5 2.128 → 1.971", "Sn1–O5 2.143 → 1.992", "O5–Ca1 2.379 → 2.253", "Sn2–O8 2.000 → 2.082", "Sn1–O7 2.015 → 2.083", "O1–Ca1 2.172 → 2.234"], "columns": "atom | place at x = 0, in Å from the defect's middle | move to x = 1, in Å | moments at x = 0 and 1, in μB | Bader charges likewise", "nearest_atoms": ["Ca1 | 0.00 0.00 0.00 | -0.09 0.09 0.04 | 0.01 0.01 | 1.61 1.61", "O1 | 0.85 -0.84 -1.81 | -0.02 0.02 0.04 | 0.00 0.00 | -1.34 -1.33", "O2 | 0.85 -0.84 1.81 | -0.01 0.01 -0.01 | 0.00 0.00 | -1.34 -1.35", "O3 | -1.74 -1.35 0.00 | 0.00 -0.03 -0.02 | 0.02 0.01 | -1.32 -1.32", "O4 | 1.33 1.75 0.00 | 0.04 -0.01 -0.02 | 0.02 0.01 | -1.32 -1.32", "O5 | -1.14 1.14 1.75 | 0.01 0.00 0.00 | 0.85 0.00 | -0.76 -1.34", "O6 | -1.14 1.14 -1.75 | -0.01 0.01 -0.04 | 0.85 0.84 | -0.76 -0.77", "Sn1 | -0.07 0.08 3.28 | -0.09 0.09 -0.08 | 0.01 0.00 | 2.63 2.64", "Sn2 | -2.64 2.63 1.60 | 0.12 -0.12 0.02 | 0.01 0.00 | 2.62 2.62", "O7 | 0.81 -0.79 4.88 | -0.04 0.03 -0.06 | 0.00 0.00 | -1.32 -1.32", "O8 | -4.03 4.07 1.58 | 0.05 -0.07 0.00 | 0.00 0.00 | -1.32 -1.32"]}, "curves_in_HSE06": {"columns": "x | Q in u½Å | the cell's energy in eV above its own minimum, of Ca_Sn(0) | of Ca_Sn(-1). Brackets mark a point that the curve leaves out, as one charge's electrons are changing their state there or before it, and a dash one that wasn't obtained.", "points": ["-1.83 | -5.72 | 2.593 | –", "-1.33 | -4.15 | 1.392 | –", "-0.86 | -2.68 | 0.593 | –", "-0.41 | -1.29 | 0.139 | (1.200)", "0.00 | 0.00 | 0.000 | (0.963)", "0.25 | 0.78 | 0.052 | 0.583", "0.50 | 1.56 | 0.205 | 0.268", "0.75 | 2.34 | 0.434 | 0.069", "1.00 | 3.12 | (0.620) | 0.000", "1.36 | 4.25 | (0.832) | 0.155", "1.70 | 5.31 | (1.300) | 0.619", "2.03 | 6.36 | (2.094) | 1.421", "2.37 | 7.40 | – | 2.625"]}, "host_crystal": {"primitive_cell_Å": ["0.0000 0.0000 3.2007", "4.7596 0.0000 0.0000", "0.0000 4.7596 0.0000"], "supercell_matrix": [[-2, 2, -1], [2, -1, -2], [-2, -2, 1]], "nearest_image_Å": 12.4, "means_over_directions_in_r²SCAN": {"optical_permittivity": 4.12, "static_permittivity": 11.2, "mean_longitudinal_optical_phonon_meV": 79}, "masses_of_one_band_and_valley_in_HSE06": {"electron": {"density_of_states": 0.23, "harmonic_mean": 0.23}, "hole": {"density_of_states": 1.4, "harmonic_mean": 1.4}}}, "notes_on_the_results": {"notes_with_values_in_HSE06_unless_they_name_another_method": ["In r²SCAN the search's lowest Ca_Sn(0) had a net spin of 0 μB, but that method's values here are at HSE06's spin.", "At the other charge's structure Ca_Sn(0) has a lower electronic state than the one whose values are given: by 0.08 eV in r²SCAN (net spin 0 μB).", "In HSE06 and DD-r²SCAN the carrier changes its orbital on the defect between the minima. The curves keep to one orbital, so barriers beyond that change are less sure."]}, "run_times": ["HSE06 relaxation and search for lower electronic states in our DFT code, 3 runs (120 atoms): 24 to 56 s each on one H100.", "HSE06 in our DFT code: both charges' relaxations, the points of both curves, and the searches for lower electronic states (120 atoms): 180 s on one H100.", "HSE06 relaxation of the perfect supercell, and band edges in the primitive cell, in our DFT code (120 atoms): 16 s on one H200.", "HSE06 electron–phonon couplings with the band edges in our DFT code (120 atoms): 130 s on one H100.", "DD-r²SCAN in our DFT code: both charges' relaxations, the points of both curves, and the searches for lower electronic states (120 atoms): 250 s on one H100.", "DD-r²SCAN relaxation of the perfect supercell, and band edges in the primitive cell, in our DFT code (120 atoms): 12 s on one H200.", "HISS in our DFT code: both charges' relaxations, the points of both curves, and the searches for lower electronic states (120 atoms): 249 s on one H100.", "HISS relaxation of the perfect supercell, and band edges in the primitive cell, in our DFT code (120 atoms): 22 s on one H200.", "r²SCAN in our DFT code: both charges' relaxations, the points of both curves, and the searches for lower electronic states (120 atoms): 770 s on 32 vCPUs (Intel Xeon 6975P-C).", "r²SCAN relaxation of the perfect supercell, and band edges in the primitive cell, in our DFT code (120 atoms): 14 s on 32 vCPUs (Intel Xeon)."]}